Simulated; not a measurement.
{"material": "amorphous Hf₆₈Zr₁₇Al₁₀Si₅ oxynitride with 20% N", "nominal_atomic_percent": {"Al": 3.61, "Hf": 24.52, "N": 12.79, "O": 51.15, "Si": 1.8, "Zr": 6.13}, "how_its_cells_were_made": "The learned potential PET-MAD-S 1.6 cooled 6 melts of about 98 atoms (starting temperature 4100 to 4500 K) at 91 to 98 K/ps, with its pressure corrected to DFT's, to 45% of their starting temperature, and then to 300 K in a few ps. VASP, in r²SCAN+rVV10 without spin, then relaxed each glass's atoms and volume at 0 K. Springs kept the hot anions from pairing. So fast a quench leaves more disorder than a real glass has, and the composition may really crystallise or unmix.", "cell": "Number 6 of 6. One cell's values scatter about the glass's.", "atoms_in_the_cell": {"Al": 4, "Hf": 23, "N": 12, "O": 50, "Si": 2, "Zr": 6}, "structure": {"method": "A learned potential's quench, last relaxed in r²SCAN+rVV10 by our DFT code.", "cubic_cell_side_angstrom": 10.665, "positions_angstrom": {"Al": [[5.36, 3.95, 2.1], [9.83, 2.5, 1.06], [3.89, 1.25, 3.11], [0.89, 0.71, 1.8]], "Hf": [[0.43, 10.18, 9.59], [8.13, 5.75, 7.67], [3.03, 7.84, 9.3], [10.33, 0.0, 5.84], [8.11, 3.81, 4.16], [9.5, 6.94, 4.79], [1.69, 8.04, 4.18], [10.33, 3.52, 6.83], [2.88, 2.61, 6.51], [5.16, 4.26, 8.05], [5.92, 6.76, 10.07], [0.07, 7.79, 7.58], [8.16, 1.62, 8.48], [8.06, 4.41, 10.6], [5.04, 0.83, 8.6], [2.12, 5.69, 6.27], [1.2, 8.09, 1.17], [7.47, 9.54, 9.94], [4.14, 10.1, 0.86], [2.54, 10.06, 7.03], [0.96, 2.23, 4.13], [7.35, 7.22, 2.49], [7.07, 8.86, 6.83]], "N": [[8.79, 7.54, 6.73], [6.12, 0.13, 0.18], [4.15, 5.83, 9.34], [0.38, 7.95, 9.61], [5.69, 7.7, 5.88], [0.42, 9.77, 7.52], [6.94, 7.85, 8.75], [0.52, 5.57, 7.71], [3.87, 4.56, 6.39], [2.09, 6.54, 0.19], [0.15, 0.25, 3.66], [6.87, 10.58, 8.13]], "O": [[10.07, 4.15, 0.31], [6.29, 2.49, 8.28], [2.65, 0.74, 1.92], [7.42, 0.3, 3.2], [3.96, 0.88, 6.81], [2.38, 9.37, 10.59], [2.66, 8.44, 2.47], [9.02, 5.01, 5.82], [3.96, 9.46, 8.39], [3.84, 2.77, 8.42], [6.72, 5.05, 9.15], [7.14, 2.18, 5.0], [5.91, 10.32, 5.3], [1.4, 1.1, 5.95], [4.7, 8.22, 0.09], [0.77, 6.29, 4.87], [2.13, 4.14, 10.33], [1.96, 0.52, 8.67], [3.07, 2.19, 4.33], [1.4, 3.83, 5.55], [8.34, 2.34, 10.4], [8.81, 3.76, 8.19], [0.56, 2.49, 2.23], [4.7, 10.31, 2.84], [3.28, 6.78, 4.8], [8.45, 5.81, 3.44], [4.09, 4.89, 1.38], [6.07, 4.59, 3.64], [6.45, 5.09, 6.62], [0.55, 1.43, 0.04], [8.0, 8.67, 1.18], [5.2, 2.22, 2.5], [0.09, 8.64, 5.33], [3.85, 1.09, 10.31], [0.04, 7.78, 2.81], [9.65, 1.56, 7.16], [1.35, 2.95, 7.93], [8.46, 3.26, 2.27], [9.05, 0.89, 1.51], [6.36, 3.47, 0.73], [9.11, 10.6, 9.49], [7.07, 6.0, 0.91], [9.03, 6.0, 9.55], [2.9, 9.43, 5.11], [0.16, 9.85, 1.12], [5.54, 7.36, 3.22], [2.26, 7.67, 7.32], [8.32, 8.38, 3.86], [9.84, 2.82, 4.84], [8.33, 10.43, 5.61]], "Si": [[7.15, 0.58, 4.78], [3.22, 5.28, 0.09]], "Zr": [[9.26, 9.87, 2.65], [2.22, 2.2, 9.72], [0.38, 5.58, 9.78], [7.01, 1.55, 1.41], [4.76, 8.86, 4.4], [5.18, 5.85, 5.12]]}}, "density": {"method": "The volume that VASP's r²SCAN+rVV10 gave after the learned potential's quench.", "known_error": "It was 4% from the measured density (root mean square) in 45 oxide glasses and dense films.", "g_per_cm3": 7.92}, "thermal_conductivity": {"method": "Calculated by the harmonic theory of Allen and Feldman, in r²SCAN+rVV10 without spin, by our plane-wave PAW DFT code. That relaxed the cell's atoms again at its volume, to 0.003 eV/Å, and found its force constants by perturbation theory, at 500 eV and Γ. They were interpolated to 4×4×4 wavevectors, with the long-ranged forces of the Born charges. A mode's diffusivity sums its couplings to the others by the heat flux, and we gave that sum's delta function a Gaussian's standard deviation of 1.3 meV, which is four spacings of the lower half of the modes. The modes have Bose–Einstein statistics, and the structure is frozen at every temperature. Anharmonicity, the long free paths of sound waves, any electrons' heat and a film's interfaces are left out.", "known_error": "It usually reads low, and it failed its check on films. For about 55 bulk oxide glasses at room temperature, it gave a median 0.8 of the measured value, and 0.65 to 1.1 for eight in ten. About a quarter of those were measured as diffusivities, which we multiplied by our own heat capacities. For 19 oxide and nitride films the median was 0.8 too, but that range was 0.5 to 1.6, and it predicted the changes between one laboratory's films no better than assuming none. In–Zn and In–Ga–Zn oxides read 0.45 to 0.75, and no oxide of Hf or Zr could be checked. Other temperatures are nearly unchecked, and the cold values can be much lower still, as Si₃N₄'s was at 100 K.", "at_300_k_w_per_m_k": 0.816, "along_x_y_and_z_at_300_k_w_per_m_k": [0.835, 0.86, 0.753], "by_temperature_w_per_m_k": {"100 K": 0.378, "150 K": 0.534, "200 K": 0.657, "250 K": 0.749, "300 K": 0.816, "400 K": 0.901, "500 K": 0.949, "600 K": 0.978}}, "dielectric_response": {"method": "Perturbation theory in r²SCAN+rVV10 by our DFT code, on a shifted 2×2×2 mesh, with the ions' part from the harmonic modes at Γ. One soft mode can dominate that part in a cell.", "known_error": "These weren't themselves checked against measurements. In 356 oxide cells both constants were a median 2% above those of a method in VASP, whose static constant erred by about 25% against measured oxides. That one was 1.6 to 1.8 times too high for five of nine films with much La or Zr, and only 0.4 to 0.6 of the four highest measured constants, those of Nb₂O₅, SrTa₂O₆, LaLuO₃ and a bismuth borate.", "electronic_dielectric_constant": 4.69, "static_dielectric_constant": 18.5, "mean_born_charges_e": {"Al": 3.16, "Hf": 4.78, "N": -3.03, "O": -2.46, "Si": 3.53, "Zr": 4.97}}, "run_times": ["r²SCAN+rVV10 relaxation, perturbation theory with a field and Allen–Feldman sums in our DFT code (97 atoms): 706 s on 16 vCPUs (AMD EPYC)."]}